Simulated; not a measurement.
{"formula": "GdYMn2Cl2", "space_group": "P3m1", "property": "magnetic ground state among collinear orders", "method": {"name": "r²SCAN+rVV10", "program": "dft", "known_error": "On oxides and halides that come out as metals without a U in our tests, it told rightly whether a magnet has a net moment or is an antiferromagnet in 25 of 44, and gave moments to 32 of 38 that have no magnetic order. Its competing phases and elements may have used any of our builds. Put on one zero, their energies agreed within 0.13 meV per atom in nine of ten, but about one magnetic run in fifty ended in another state."}, "notes": ["The moments are spins alone, and a site's is that within a sphere whose radius is about 0.4 of its atom's shortest bond.", "A label such as Mn1 counts that element's sites, in the structure's order.", "Moments that are too large can reverse the polarisation's sign, as they do in iron.", "In our tests, without rVV10, r²SCAN made most magnetic metals' net moments too large, a few by over half. A weak moment can be several times too large, and even a large one may not be real.", "Without a U, r²SCAN+rVV10 can turn an insulating oxide or halide with moments into a metal."], "caution": "Some of these results are doubtful; see the notes after them.", "structure": {"cell": {"a": 3.897, "c": 10.716}, "sites": [["Gd", "1a", 0, 0, 0], ["Y", "1a", 0, 0, 0.4178], ["Mn", "1b", "1/3", "2/3", 0.1986], ["Mn", "1c", "2/3", "1/3", 0.2229], ["Cl", "1b", "1/3", "2/3", 0.5715], ["Cl", "1c", "2/3", "1/3", 0.8427]], "relaxed_in": "r²SCAN+rVV10", "starting_structure": "a calculated one from the Open Quantum Materials Database"}, "values": {"magnetic_order": "ferrimagnetic", "kind_of_order_is_decided_in_this_method": false, "net_moment_μB_per_formula_unit": 7.02, "magnetisation_T": 0.58, "site_moments_μB": {"Gd": 7.14, "Y": -0.13, "Mn1": -2.93, "Mn2": 2.82}, "spin_polarisation_at_fermi_level_percent": -2, "list_of_orders": [{"order": "spins opposed in all of the Mn1–Mn2 pairs at 2.26 Å, all of the Gd–Mn1 pairs at 3.10 Å and all of the Gd–Mn2 pairs at 8.62 Å", "energy_meV_per_magnetic_atom": 0.0}, {"order": "the ground state's order (spins opposed in all of the Mn1–Mn2 pairs at 2.26 Å, all of the Gd–Mn1 pairs at 3.10 Å and none of the Gd–Mn2 pairs at 8.62 Å)", "energy_meV_per_magnetic_atom": 0}, {"order": "spins opposed in all of the Mn1–Mn2 pairs at 2.26 Å, none of the Gd–Mn1 pairs at 3.10 Å and all of the Gd–Mn2 pairs at 8.62 Å", "energy_meV_per_magnetic_atom": 56}, {"order": "Gd opposed to Mn (spins opposed in none of the Mn1–Mn2 pairs at 2.26 Å, all of the Gd–Mn1 pairs at 3.10 Å and all of the Gd–Mn2 pairs at 8.62 Å)", "energy_meV_per_magnetic_atom": 441}]}, "ground_state": {"method": "r²SCAN+rVV10", "program": "dft", "energy_above_hull_meV_per_atom": 66}, "notes_on_the_results": {"notes": ["By their coarse meshes of k-points, the list's energies can be several meV off.", "The polarisation is averaged over about 0.1 eV, and is negative since it favours the minority spin.", "The crystal's relaxation moved far from the starting structure.", "The magnetic order is undecided, since the lowest states are too close to rank with confidence. One of them has opposed spins and no net moment, and the values are for another. Mn spins are opposed in all of the Mn1–Mn2 pairs at 2.27 Å.", "This is the lowest state found from 16 collinear starts. The list's distances and energies, per Gd or Mn atom, are from rougher runs with fewer k-points, on the structure relaxed from parallel spins. Some spins of a parallel start turned over by themselves, so there is no relaxed parallel state to compare with. The list leaves out further states, from +57 up."]}}